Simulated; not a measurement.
{"formula": "Zn2Mn3O8", "space_group": "Pmn2_1", "property": "electric field gradients and quadrupole couplings", "method": {"name": "r²SCAN+U (U = 1.7 eV on Mn)", "program": "dft", "known_error": "In our tests on 74 crystals, none a known magnet or with a U, 83 quadrupole couplings lay typically 10% from the measured ones, but small ones can be far off, and in four salts with nearly degenerate d orbitals Fe's Mössbauer splittings were mostly 1.6 to 3 times too large."}, "notes": ["The gradients are for atoms at rest. Vzz is the tensor's principal value of largest size. A coupling is the size of eQVzz/h, for the isotope's tabulated quadrupole moment Q (Stone, IAEA, INDC(NDS)-0833, 2021). A site's number counts its element's sites in the structure's order.", "The gradients are those of the magnetic state, whose order, uneven filling of the orbitals or slight distortion can give a site a gradient or an asymmetry that the structure's symmetry forbids. Where it makes a site's atoms differ, the largest is given. An NQR line leaves out the hyperfine field of that order, which would split it.", "The remaining notes are on the crystal's structure and ground state.", "In our tests on oxides, the gap in r²SCAN with a U missed measured ones by 0.5 eV on average, and was about as often too wide as too narrow.", "r²SCAN+U can choose the wrong magnetic order, or give one to a crystal that really has none."], "caution": "Some of these results are doubtful; see the notes after them.", "values": {"sites": {"Zn1": {"Vzz_1e21_V_per_m2": 1.51, "asymmetry": 0.63, "isotope": "67Zn", "quadrupole_coupling_size_MHz": 4.46, "highest_NQR_line_MHz": 1.26}, "Zn2": {"Vzz_1e21_V_per_m2": 3.36, "asymmetry": 0.27, "isotope": "67Zn", "quadrupole_coupling_size_MHz": 9.92, "highest_NQR_line_MHz": 2.94}, "Mn1": {"Vzz_1e21_V_per_m2": 3.69, "asymmetry": 0.2, "Vzz_axis": "at 84° to its shortest bond (to O)", "isotope": "55Mn", "quadrupole_coupling_size_MHz": 29.4, "highest_NQR_line_MHz": 8.75}, "Mn2": {"Vzz_1e21_V_per_m2": 2.97, "asymmetry": 0.88, "Vzz_axis": "at 30° to its shortest bond (to O)", "isotope": "55Mn", "quadrupole_coupling_size_MHz": 23.7, "highest_NQR_line_MHz": 6.39}, "O1": {"Vzz_1e21_V_per_m2": 0.68, "asymmetry": 0.26, "isotope": "17O", "quadrupole_coupling_size_MHz": 0.42, "highest_NQR_line_MHz": 0.124}, "O2": {"Vzz_1e21_V_per_m2": -3.19, "asymmetry": 0.33, "isotope": "17O", "quadrupole_coupling_size_MHz": 1.97, "highest_NQR_line_MHz": 0.58}, "O3": {"Vzz_1e21_V_per_m2": -9.4, "asymmetry": 0.06, "isotope": "17O", "quadrupole_coupling_size_MHz": 5.82, "highest_NQR_line_MHz": 1.74}, "O4": {"Vzz_1e21_V_per_m2": -9.49, "asymmetry": 0.02, "isotope": "17O", "quadrupole_coupling_size_MHz": 5.87, "highest_NQR_line_MHz": 1.76}, "O5": {"Vzz_1e21_V_per_m2": -4.42, "asymmetry": 0.09, "isotope": "17O", "quadrupole_coupling_size_MHz": 2.73, "highest_NQR_line_MHz": 0.818}, "O6": {"Vzz_1e21_V_per_m2": -9.68, "asymmetry": 0.05, "isotope": "17O", "quadrupole_coupling_size_MHz": 5.99, "highest_NQR_line_MHz": 1.8}}}, "structure": {"cell": {"a": 5.754, "b": 4.926, "c": 9.307}, "sites": [["Zn", "2a", 0, 0.1661, 0], ["Zn", "2a", 0, 0.1698, 0.3922], ["Mn", "2a", 0, 0.8267, 0.6797], ["Mn", "4b", 0.2412, 0.6629, 0.1812], ["O", "2a", 0, 0.1611, 0.7877], ["O", "2a", 0, 0.4973, 0.5745], ["O", "2a", 0, 0.5372, 0.0676], ["O", "2a", 0, 0.8067, 0.2885], ["O", "4b", 0.221, 0.0196, 0.562], ["O", "4b", 0.2366, 0.6581, 0.7848]], "relaxed_in": "r²SCAN+U (U = 1.7 eV on Mn)", "starting_structure": "a guess, made by putting other elements into another crystal's structure, and relaxing or resizing it with learned potentials"}, "ground_state": {"method": "r²SCAN+U", "program": "dft", "energy_above_hull_meV_per_atom": 0, "magnetic_order": "ferromagnetic"}, "notes_on_the_results": {"notes": ["By Löwdin's projections, Mn1's d orbitals hold 4.97 electrons, and dxy + dx²−y² − (dxz + dyz)/2 − dz² is +0.06, with z along the axis of Vzz; Mn2's d orbitals hold 4.98 electrons, and dxy + dx²−y² − (dxz + dyz)/2 − dz² is +0.02, with z along the axis of Vzz. These counts move charge from anions to cations, so they compare only between sites with like neighbours, and to about 0.03 electron. A positive imbalance makes Vzz more positive, but uneven p orbitals, which aren't counted, often outweigh it.", "Where the asymmetry is near 1, Vzz's sign and axis say little."]}, "run_times": {"this_property": ["r²SCAN+U single point with electric field gradients (26 atoms, 168 k-points, spin-polarised): 46 s on 16 vCPUs (AMD EPYC).", "r²SCAN+U single point (26 atoms, 168 k-points, spin-polarised): 84 s on 16 vCPUs (AMD EPYC).", "Together these used 35 vCPU-minutes."]}}